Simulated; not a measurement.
{"material": "amorphous SiO₂/largely crystalline HfO₂ with an oxide layer of 50% Gd and 50% La, at 10.9×10¹⁴ cations/cm²", "family": "thinner and thicker dipole layers between amorphous silica and largely crystalline hafnia", "design": {"dopant": "Gd", "codopant": "La", "share": 50, "cations": 12}, "added_cations_1e14_per_cm2": {"Gd": 5.44, "La": 5.44}, "method": "Learned potentials made this structure. NEP89 quenched the two films, and PET-MAD relaxed them, and then, with every mass set to 25 u, melted the middle of the stack at 5000 K, held it at 3200 K for 4.5 ps, cooled it to 1400 K in 9 ps and then to 100 K, and relaxed it. r²SCAN in VASP at 420 eV (PAW, Γ point, dipole correction) then relaxed it for up to 12 steps, towards 0.12 eV/Å. Atoms tagged 0 stayed where the potentials put them, and those tagged 2 moved as one body. A threshold shift is the vacuum step of a blank, which is the same stack with a layer of HfO₂, less this stack's. The learned potential is poor for open 4f shells, so it melted Y in place of Gd, and only the DFT relaxation tells the two apart. There Gd is trivalent, with its 4f electrons held in the core, so their levels are left out of the gap. Our DFT code has no PAW file of Eu, Gd or Yb with 4f in the core, so VASP calculated these cells. The undoped ones are our DFT code's. The blank's layer has as many cations as this one. What HSE06 adds to the blank is taken from a blank with eight. No cell was tested for whether bonds still join the silica to the hafnia.", "check_against_measurements": "At this dose the method failed its check. With La, Al and Y, mean shifts from the blank were 0.37 V off, where predicting no shift gives 0.29, though the three came out in the measured order. From the stack with no layer, which wasn't the check's zero, they were 0.20 V off. The measured values were interpolated or scaled from other doses, and the other elements and quantities are unchecked at this one. Measured with Gd alone, in other stacks: about −0.35 V from a cap of unknown dose, though +0.11 V without the gate's silicon overlayer (Caraveo-Frescas et al., Applied Physics Letters, 2012). Measured with La alone, in other stacks: −55 mV for each 10¹⁴/cm² (Suarez-Segovia et al., IEEE Electron Device Letters), and −0.35 V from a cap of unknown dose (Sato et al., VLSI Symposium 2008).", "limits": "There is no silicon channel, gate metal or fixed charge, and the layer was put at the interface by hand. The potentials have no explicit long-range electrostatics. PET-MAD's energies favour large dipoles more than r²SCAN's do, so it probably exaggerates differences between layers. The slab's free faces can set its gap. The melt's height is fixed by an assumed volume for each oxide, which the added thickness mostly repeats.", "note": "This is one small glass. Its step scatters from glass to glass by 0.6 to 1.2 V, depending on the layer, so only the mean of many is a prediction. A state's shares are of its weight inside VASP's PAW spheres, and another division would give other shares.", "zero_of_the_shifts": "The blank only adds HfO₂ to HfO₂, which should shift nothing, yet its vacuum step lies 0.41 ± 0.05 V from that of the stack with no layer, for an unknown cause. So the zero of these shifts is unsure by about that much, and those from the blank were mostly more negative than the measured ones.", "threshold_shift_of_all_cells_V": {"mean": -0.717, "standard_error": 0.077, "cells": 127, "mean_from_the_stack_with_no_layer": -0.307}, "r2SCAN": {"vacuum_step_hafnia_less_silica_eV": -2.119, "slab_gap_eV": 3.194, "highest_filled_state_shares": {"O": 0.9, "Si": 0.0, "Hf": 0.01, "La": 0.04, "Gd": 0.06}, "lowest_empty_state_shares": {"O": 0.14, "Si": 0.0, "Hf": 0.86, "La": 0.0, "Gd": 0.0}, "threshold_shift_V": 0.72, "largest_force_left_eV_per_angstrom": 0.15, "dopants": {"Gd": {"effective_coordination_number": 5.1, "oxygen_bond_angstrom": 2.269, "share_of_its_oxygens_on_Si": 0.36, "share_of_its_oxygens_on_Hf": 0.5}, "La": {"effective_coordination_number": 5.47, "oxygen_bond_angstrom": 2.402, "share_of_its_oxygens_on_Si": 0.46, "share_of_its_oxygens_on_Hf": 0.39}}, "Si_O_Si_bridges": 40, "oxygens_on_one_Si": 16, "O_O_bonds": 0}, "structure_from_the_learned_potentials": {"cell_angstrom": [10.5, 10.5, 31.0], "elements": "O Si O O O Si Si Si Si O O Si O O Si O O Si O O O Si O O O O O Si Si Si O O O O O Si O Si O Si O O O Si Si O O O Si Si O O Si O Si O O O O O O Si O O Si O O O O O O Si Hf O O Hf O Hf O Hf O O Hf O Hf O O O O O Hf Hf Hf O O Hf O O O Hf O Hf O Hf O O O O Hf Hf Hf Hf O Hf O O O Hf O O O O O Hf O Hf O O O O Hf O O O O Hf O O O O O Hf O O La O O Gd O O Gd O O Gd La O O La O La O Gd O La O O O O O La O Gd O Gd", "tags": "000101101000011110101101111000110100010111000001100111101000011001010111222211211122221111112221221122221111221112222112212122111112211121222211111111111111111111111111111111", "positions_angstrom": [[9.705, 2.914, 5.328], [5.353, 4.503, 6.739], [2.316, 9.972, 5.853], [6.109, 3.392, 10.606], [0.91, 6.389, 7.669], [0.369, 5.037, 17.037], [5.51, 8.93, 10.847], [0.956, 6.766, 6.069], [2.401, 8.564, 10.934], [6.154, 0.969, 7.934], [7.594, 1.298, 5.766], [10.492, 2.656, 8.478], [0.578, 3.699, 7.383], [6.101, 8.265, 9.463], [6.005, 2.355, 15.602], [1.738, 7.392, 10.037], [2.118, 9.998, 10.232], [9.18, 1.547, 6.105], [4.018, 8.35, 11.064], [6.654, 5.392, 6.36], [2.116, 5.517, 12.354], [4.656, 2.628, 10.926], [1.204, 1.643, 8.856], [3.124, 10.445, 13.675], [0.483, 3.938, 15.775], [9.237, 1.909, 12.007], [9.582, 4.478, 12.408], [7.882, 5.614, 7.365], [3.874, 9.891, 6.389], [2.011, 6.292, 8.854], [1.858, 8.522, 12.472], [6.652, 5.956, 10.278], [5.508, 2.968, 6.222], [10.22, 0.297, 15.938], [10.183, 0.298, 5.755], [0.75, 9.684, 6.318], [4.953, 0.424, 5.687], [7.404, 7.338, 9.553], [9.308, 1.839, 7.703], [2.173, 4.397, 11.207], [10.026, 10.437, 10.115], [5.299, 3.761, 15.182], [0.666, 5.363, 5.246], [6.073, 1.426, 6.369], [3.725, 6.947, 6.552], [9.153, 5.271, 6.52], [5.13, 4.514, 8.36], [1.995, 4.884, 9.649], [9.991, 3.216, 11.428], [10.303, 4.247, 6.062], [4.221, 5.457, 6.094], [9.833, 3.345, 9.799], [0.882, 0.075, 9.315], [1.154, 3.182, 11.567], [6.339, 4.542, 9.482], [3.804, 10.355, 7.953], [2.69, 5.599, 15.102], [2.442, 7.147, 5.616], [4.506, 8.368, 6.314], [0.769, 9.697, 7.951], [0.193, 8.203, 5.852], [2.7, 8.882, 13.842], [6.544, 8.881, 12.06], [7.91, 7.113, 8.015], [4.909, 0.551, 8.903], [4.633, 1.718, 12.256], [7.689, 4.542, 8.586], [4.219, 1.908, 9.55], [3.37, 6.848, 8.148], [3.736, 3.918, 11.3], [8.515, 7.805, 10.591], [3.917, 1.361, 13.717], [0.916, 6.567, 25.315], [0.907, 2.565, 23.747], [0.915, 5.09, 23.931], [4.413, 1.313, 25.328], [9.699, 9.74, 22.125], [0.741, 5.48, 21.642], [2.665, 5.416, 25.747], [0.873, 0.589, 21.868], [2.705, 9.692, 22.151], [7.813, 4.322, 20.144], [6.163, 3.976, 24.221], [6.165, 0.165, 25.754], [0.912, 1.31, 25.327], [7.911, 10.343, 23.933], [7.94, 9.599, 20.133], [2.557, 1.758, 21.529], [9.928, 1.739, 18.341], [9.308, 10.06, 13.517], [4.57, 0.68, 18.209], [4.592, 5.759, 21.682], [7.914, 6.566, 25.318], [4.41, 7.814, 23.74], [0.913, 10.345, 23.926], [2.491, 7.098, 16.661], [2.662, 2.607, 25.702], [7.909, 2.566, 23.742], [6.416, 6.735, 21.297], [8.017, 0.516, 21.526], [6.166, 7.856, 25.695], [7.913, 1.314, 25.326], [4.414, 10.341, 23.939], [2.663, 3.974, 24.226], [1.051, 10.066, 20.16], [2.62, 2.35, 18.435], [9.786, 9.114, 18.023], [5.982, 9.626, 22.026], [6.163, 9.228, 24.223], [9.662, 9.231, 24.212], [6.228, 3.046, 20.54], [2.844, 3.224, 20.158], [9.829, 4.581, 18.166], [4.414, 6.561, 25.323], [2.657, 7.859, 25.693], [9.656, 2.61, 25.704], [7.909, 7.816, 23.733], [9.534, 3.128, 19.585], [1.929, 5.25, 17.635], [9.664, 5.421, 25.745], [4.413, 5.09, 23.932], [4.08, 7.276, 20.527], [9.664, 7.861, 25.683], [2.587, 8.568, 20.221], [4.41, 2.562, 23.742], [2.662, 9.227, 24.218], [5.562, 2.118, 17.199], [4.628, 1.891, 20.044], [4.154, 9.974, 20.017], [6.252, 1.593, 21.949], [7.956, 5.543, 21.741], [9.665, 0.166, 25.743], [6.164, 5.414, 25.746], [9.635, 4.34, 22.201], [0.913, 3.968, 20.285], [4.42, 0.55, 21.762], [2.659, 0.164, 25.746], [9.791, 1.674, 21.274], [7.913, 5.093, 23.93], [0.916, 7.815, 23.729], [6.16, 2.607, 25.697], [9.662, 3.978, 24.227], [2.704, 4.799, 22.03], [1.298, 7.211, 20.825], [1.141, 0.172, 17.688], [5.948, 9.764, 18.109], [5.202, 1.175, 14.736], [8.574, 10.135, 11.576], [1.777, 8.515, 15.166], [5.482, 10.456, 10.279], [5.953, 8.564, 20.073], [7.718, 9.019, 15.914], [6.348, 6.547, 14.138], [5.762, 8.261, 15.392], [3.046, 3.466, 16.287], [0.223, 6.49, 16.265], [7.589, 2.053, 15.53], [8.11, 0.19, 17.567], [4.411, 7.219, 16.718], [9.614, 1.734, 14.403], [6.14, 4.325, 22.169], [9.88, 8.502, 20.064], [9.699, 7.053, 13.744], [4.368, 5.539, 13.61], [3.316, 0.193, 16.892], [2.182, 8.33, 18.291], [4.552, 4.427, 20.157], [9.428, 6.586, 21.035], [7.664, 1.795, 19.823], [7.978, 6.464, 12.554], [4.027, 7.976, 13.96], [9.753, 8.667, 15.272], [2.902, 2.514, 14.194], [0.642, 5.51, 14.027]]}, "structure_after_r2SCAN": {"cell_angstrom": [10.5, 10.5, 31.0], "elements": "O Si O O O Si Si Si Si O O Si O O Si O O Si O O O Si O O O O O Si Si Si O O O O O Si O Si O Si O O O Si Si O O O Si Si O O Si O Si O O O O O O Si O O Si O O O O O O Si Hf O O Hf O Hf O Hf O O Hf O Hf O O O O O Hf Hf Hf O O Hf O O O Hf O Hf O Hf O O O O Hf Hf Hf Hf O Hf O O O Hf O O O O O Hf O Hf O O O O Hf O O O O Hf O O O O O Hf O O La O O Gd O O Gd O O Gd La O O La O La O Gd O La O O O O O La O Gd O Gd", "tags": "000101101000011110101101111000110100010111000001100111101000011001010111222211211122221111112221221122221111221112222112212122111112211121222211111111111111111111111111111111", "positions_angstrom": [[9.705, 2.914, 5.328], [5.353, 4.503, 6.739], [2.316, 9.972, 5.853], [6.113, 3.394, 10.599], [0.91, 6.389, 7.669], [0.225, 5.006, 16.854], [5.439, 8.884, 10.802], [0.956, 6.766, 6.069], [2.341, 8.544, 10.91], [6.154, 0.969, 7.934], [7.594, 1.298, 5.766], [10.492, 2.656, 8.478], [0.578, 3.699, 7.383], [6.021, 8.244, 9.401], [5.878, 2.417, 15.51], [1.67, 7.379, 10.022], [2.112, 9.993, 10.224], [9.18, 1.547, 6.105], [3.953, 8.3, 11.029], [6.654, 5.392, 6.36], [2.139, 5.571, 12.251], [4.665, 2.627, 10.901], [1.204, 1.643, 8.856], [3.12, 10.402, 13.54], [0.383, 3.935, 15.572], [9.136, 2.004, 11.889], [9.516, 4.549, 12.341], [7.882, 5.614, 7.365], [3.874, 9.891, 6.389], [2.011, 6.292, 8.854], [1.772, 8.494, 12.439], [6.619, 5.972, 10.258], [5.508, 2.968, 6.222], [10.082, 0.419, 15.738], [10.183, 0.298, 5.755], [0.75, 9.684, 6.318], [4.953, 0.424, 5.687], [7.357, 7.362, 9.52], [9.308, 1.839, 7.703], [2.177, 4.395, 11.164], [10.029, 10.477, 10.108], [5.182, 3.795, 15.021], [0.666, 5.363, 5.246], [6.073, 1.426, 6.369], [3.725, 6.947, 6.552], [9.153, 5.271, 6.52], [5.13, 4.514, 8.36], [2.027, 4.865, 9.608], [9.942, 3.298, 11.364], [10.303, 4.247, 6.062], [4.221, 5.457, 6.094], [9.839, 3.429, 9.746], [0.884, 0.078, 9.307], [1.101, 3.24, 11.569], [6.338, 4.547, 9.473], [3.804, 10.355, 7.953], [2.634, 5.616, 15.015], [2.442, 7.147, 5.616], [4.506, 8.368, 6.314], [0.769, 9.697, 7.951], [0.193, 8.203, 5.852], [2.614, 8.88, 13.793], [6.44, 8.766, 12.034], [7.91, 7.113, 8.015], [4.909, 0.551, 8.903], [4.652, 1.691, 12.208], [7.689, 4.542, 8.586], [4.226, 1.911, 9.529], [3.37, 6.848, 8.148], [3.726, 3.891, 11.294], [8.449, 7.878, 10.553], [3.873, 1.329, 13.623], [0.615, 6.525, 24.924], [0.607, 2.522, 23.356], [0.615, 5.048, 23.54], [4.113, 1.271, 24.936], [9.391, 9.67, 21.763], [0.448, 5.399, 21.28], [2.365, 5.374, 25.356], [0.551, 0.558, 21.514], [2.435, 9.629, 21.798], [7.504, 4.264, 19.771], [5.862, 3.934, 23.83], [5.865, 0.122, 25.362], [0.611, 1.268, 24.935], [7.611, 10.301, 23.541], [7.651, 9.528, 19.738], [2.257, 1.671, 21.19], [9.746, 1.69, 18.166], [9.19, 10.178, 13.385], [4.327, 0.66, 17.903], [4.307, 5.675, 21.289], [7.614, 6.524, 24.926], [4.11, 7.771, 23.348], [0.613, 10.303, 23.534], [2.366, 7.06, 16.544], [2.362, 2.564, 25.31], [7.608, 2.524, 23.35], [6.121, 6.637, 20.906], [7.701, 0.414, 21.157], [5.866, 7.814, 25.304], [7.612, 1.272, 24.934], [4.114, 10.299, 23.547], [2.363, 3.932, 23.834], [0.763, 10.011, 19.852], [2.374, 2.262, 18.15], [9.578, 9.091, 17.626], [5.699, 9.552, 21.632], [5.863, 9.186, 23.832], [9.362, 9.188, 23.82], [5.946, 2.964, 20.164], [2.562, 3.158, 19.85], [9.609, 4.546, 17.912], [4.114, 6.518, 24.931], [2.357, 7.817, 25.301], [9.356, 2.568, 25.312], [7.609, 7.774, 23.341], [9.265, 3.1, 19.32], [1.76, 5.203, 17.526], [9.364, 5.379, 25.354], [4.112, 5.048, 23.541], [3.775, 7.205, 20.206], [9.364, 7.819, 25.291], [2.298, 8.512, 19.971], [4.11, 2.52, 23.351], [2.362, 9.185, 23.826], [5.36, 2.203, 17.092], [4.33, 1.825, 19.754], [3.876, 9.906, 19.632], [5.965, 1.52, 21.593], [7.659, 5.468, 21.344], [9.364, 0.124, 25.352], [5.863, 5.372, 25.354], [9.327, 4.266, 21.823], [0.635, 3.86, 19.99], [4.15, 0.473, 21.388], [2.358, 0.122, 25.355], [9.466, 1.612, 20.994], [7.613, 5.051, 23.538], [0.615, 7.773, 23.337], [5.86, 2.565, 25.305], [9.361, 3.936, 23.835], [2.423, 4.71, 21.672], [1.032, 7.131, 20.537], [0.981, 0.16, 17.435], [5.687, 9.754, 17.666], [5.141, 1.183, 14.671], [8.445, 10.213, 11.45], [1.675, 8.537, 15.104], [5.47, 10.429, 10.278], [5.647, 8.438, 19.586], [7.578, 9.133, 15.664], [6.262, 6.594, 14.178], [5.601, 8.344, 15.43], [2.897, 3.449, 16.088], [0.117, 6.47, 16.113], [7.466, 2.153, 15.479], [7.914, 0.251, 17.293], [4.262, 7.249, 16.856], [9.477, 1.875, 14.248], [5.856, 4.243, 21.791], [9.615, 8.414, 19.658], [9.623, 7.132, 13.605], [4.349, 5.594, 13.518], [3.131, 0.269, 16.523], [1.866, 8.322, 18.066], [4.27, 4.353, 19.788], [9.159, 6.456, 20.625], [7.398, 1.723, 19.508], [7.855, 6.572, 12.53], [3.919, 7.954, 13.967], [9.645, 8.74, 15.132], [2.814, 2.46, 14.048], [0.576, 5.59, 13.846]]}, "run_times": ["melt and quench of 2 cells with the learned potential PET-MAD, 64 runs (174 atoms): 2,532 to 4,941 s each on 4 vCPUs (AMD EPYC, Intel Xeon).", "r²SCAN relaxation in VASP, 127 runs (174 atoms): 2,236 to 8,205 s each on 16 vCPUs (AMD EPYC, Intel Xeon).", "HSE06 single point in VASP, 4 runs (174 atoms): 1,864 to 2,504 s each on 16 vCPUs (AMD EPYC, Intel Xeon)."]}